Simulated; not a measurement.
{"formula": "SrCuSeF", "space_group": "P4/nmm", "property": "point defect", "of": {"defect": "Se on F's site"}, "method": {"name": "HSE06 supercell at one k-point, with the atoms held where r²SCAN left them after a search in PBEsol, and corrected for its size", "program": "VASP 6.6.1, with our DFT code for the band gap and the permittivities, and pydefect 0.10.1 for the correction", "known_error": "This sort of defect wasn't checked systematically, but donors' levels deeper than 0.1 eV were 0.3 eV from measured ones on average, and anion vacancies' 0.5 eV."}, "notes": ["Charges from +1 to −1 were calculated, in a supercell of 64 atoms whose images lie 11.5 Å apart. There, at one mean-value k-point, away from Γ, VASP relaxed eight defect structures with PBEsol, and then, with r²SCAN, the best at each charge that the defect held. A relaxation stops, often at its first step in the second functional, once it is predicted to gain under 4 meV more in the first or 8 meV in the second, and that gain is counted. One that runs out of steps may have up to 50 meV left. The size correction (after Kumagai and Oba) uses a static permittivity of 11.5 to 12.7 by axis.", "Only the nearest neighbours are listed, so longer bonds may be left out.", "The remaining notes are on the crystal's structure and ground state.", "r²SCAN puts Cu's and Ag's filled d levels too high, so such a compound's gap is typically 0.6 to 1.1 eV too narrow, and can close."], "caution": "Some of these results are doubtful; see the notes after them.", "values": {"host_band_gap_eV": 2.49, "stable_charges": [0, -1], "transition_levels": [{"charges": "0/-1", "above_valence_band_eV": 0.11, "below_conduction_band_eV": 2.38, "kind": "shallow acceptor"}]}, "structure": {"origin_choice": 2, "cell": {"a": 4.05, "c": 8.846}, "sites": [["Sr", "2c", 0.25, 0.25, 0.3392], ["Cu", "2a", 0.75, 0.25, 0], ["Se", "2c", 0.25, 0.25, 0.8318], ["F", "2b", 0.75, 0.25, 0.5]], "relaxed_in": "r²SCAN", "starting_structure": "a calculated one from the Materials Project"}, "ground_state": {"method": "r²SCAN", "program": "our DFT code", "energy_above_hull_meV_per_atom": 0, "magnetic_order": "none"}, "notes_on_the_results": {"notes": ["VASP then ran HSE06 on two of the defect's structures and on the perfect cell, with the atoms held. Those are the states that were stable in r²SCAN or might become so, and the hybrid hasn't tested any other charge. The valence-band top is the perfect cell's highest level, moved by r²SCAN's step from its k-point to the true top, and the gap of 2.5 eV is HSE06's by our DFT code.", "As the Fermi level rises through the gap, the defect's charge goes from 0 to −1. (0/−1) is shallow: no deeper state of its hole was found, and a hydrogen-like model with a calculated band mass of 1.2 free-electron masses binds it by roughly 0.11 eV. No positive state was found to be stable in the gap.", "Counting from the valence-band top, the study from r²SCAN's energies, in the same gap, has (0/−1) shallow, about 0.11 eV from the valence-band top by a hydrogen-like model.", "At a charge of −1, it has 4 Sr at 2.72 Å and 4 F at 3.02 to 3.05 Å, where F had 4 Sr at 2.47 Å and 4 F at 2.86 Å.", "In HSE06 some of the charge is in a band at a charge of 0, so that state is left out.", "These further numbers aren't settled. A state at a charge of 0 isn't counted, since some of the charge is in a band. If it is counted, then by HSE06's own states, at 0 and −1, (0/−1) lies 0.28 eV above the valence-band top. The energy of so spread a hole depends on the cell. At its one k-point, the perfect crystal's highest filled level lies 0.07 eV below the valence-band top, and the hole gains up to 0.11 eV by exchange with itself.", "A shallow level's depth isn't the hybrid's own, since the model takes its mass and permittivity from the study in r²SCAN. HSE06 often makes so wide a gap too narrow, by a few tenths of an eV or, in the widest, by over 2 eV, so levels may lie further from one edge or both than is given, and one just inside the true gap may be missed."]}, "run_times": {"this_property": ["Our DFT code, r²SCAN single point (8 atoms, 64 k-points): 6 s on 4 vCPUs (AMD EPYC).", "Our DFT code, HSE06 single point (8 atoms, 64 k-points): 15 s on 16 vCPUs (AMD EPYC).", "Our DFT code, r²SCAN single point with band energies (8 atoms, 128 k-points, bands at 4 k-points): 8 s on 4 vCPUs (AMD EPYC).", "Our DFT code, r²SCAN DFPT Γ-point phonons, permittivity and Born charges with their ground state (8 atoms, 100 k-points, further k-points of its own for the field's response): 36 s on 16 vCPUs (AMD EPYC).", "pydefect, finite-size charge corrections, 9 runs: 2 to 4 s each on 4 vCPUs, summing to 24 s.", "Its runs, timed or not, include those on the perfect crystal, and the semilocal search for the defect's structures."]}}